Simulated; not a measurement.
{"formula": "LaMnAuGe2", "space_group": "I-4m2", "property": "orbital make-up of the electronic states", "method": {"name": "r²SCAN, with Löwdin's projections of the states", "program": "our DFT code", "known_error": "In our tests on 61 crystals, our DFT code and VASP agreed within 0.05 eV on a centre and 1 point on a share nine times in ten, but another choice of orbitals often changes a share by 10 to 60% of itself, and typically moves a centre by 0.1 eV, or by 0.3 for an early metal's d and 0.7 for a metal's p."}, "notes": ["Our DFT code projects the states on free atoms' orbitals, made orthogonal by Löwdin's method, and our own script averages over energy, so counts and shares are approximate.", "A shell's centre is the mean energy of the middle 80% of its filled states, over all its element's atoms, and its marks are the means around their 10% and 90% points. Its count includes its share of the bonds, so a formally empty shell has one too.", "Energies are from the Fermi level, and states are counted down to −12 eV, or −17 for La 5d, Ge 4s and Ge 4p. A shell may have gaps between its marks, so its centre is a mean and needn't be a level. Weight in a distant band can pull a mark far out, and the centre too.", "Densities of states are of both spins, and are converged to about 5%, except beside narrow peaks and in dips. Those at the Fermi level are averaged over about 0.1 eV, so beside a steep edge they take in its tail.", "The rest of the states lies in shells that aren't named, such as most elements' outer s, or in no orbital, as between the atoms. Most metals' empty p shells aren't projected on, so their neighbours' counts and shares take in part of that weight.", "The d shell of La is wide enough to take in part of the neighbours' states, so its weight in the filled states and at the Fermi level can be too high.", "The f shell of La is empty in the free atom, so its count is mixed in from other states, and its weight in the filled states and at the Fermi level depends much on the projection.", "These states are calculated without spin–orbit coupling, which would split Au 5d.", "The remaining notes are on the crystal's structure and ground state.", "r²SCAN can give a metal moments that are too large, or that the real one lacks, and can choose the wrong order."], "values": {"filled_shells": {"La 5d": {"electrons_per_atom": 2.2, "centre_eV": -2.85, "lower_mark_eV": -8.3, "upper_mark_eV": -0.5}, "La 4f": {"electrons_per_atom": 0.2, "centre_eV": -1.9, "lower_mark_eV": -5.8, "upper_mark_eV": -0.2}, "Mn 3d": {"electrons_per_atom": 5.5, "centre_eV": -3.42, "lower_mark_eV": -4.7, "upper_mark_eV": -1.5}, "Au 5d": {"electrons_per_atom": 9.6, "centre_eV": -5.53, "lower_mark_eV": -6.5, "upper_mark_eV": -3.6}, "Ge 4s": {"electrons_per_atom": 1.4, "centre_eV": -9.25, "lower_mark_eV": -10.9, "upper_mark_eV": -3.4}, "Ge 4p": {"electrons_per_atom": 3.1, "centre_eV": -3.44, "lower_mark_eV": -6.8, "upper_mark_eV": -1.1}}, "states_at_the_fermi_level_per_eV_per_atom": 0.36, "mean_states_per_eV_per_atom_in_ranges_from_the_fermi_level": {"−1.5 to 0 eV": 0.38, "−0.3 to 0 eV": 0.35, "0 to 0.3 eV": 0.38, "0 to 1.5 eV": 0.64}, "shares_at_the_fermi_level_percent": {"La 5d": 27, "Mn 3d": 25, "Ge 4p": 23, "Au 5d": 5, "La 4f": 5, "Ge 4s": 4, "the rest": 10}, "states_at_the_fermi_level_per_eV_per_atom_of_its_element": {"La 5d": 0.48, "La 4f": 0.092, "Mn 3d": 0.45, "Au 5d": 0.094, "Ge 4s": 0.04, "Ge 4p": 0.21}}, "structure": {"cell": {"a": 4.323, "c": 10.867}, "sites": [["La", "2a", 0, 0, 0], ["Mn", "2c", 0, 0.5, 0.25], ["Au", "2d", 0, 0.5, 0.75], ["Ge", "4e", 0, 0, 0.384]], "relaxed_in": "r²SCAN", "starting_structure": "a calculated one from the Open Quantum Materials Database"}, "ground_state": {"method": "r²SCAN", "program": "our DFT code", "energy_above_hull_meV_per_atom": 0, "magnetic_order": "ferromagnetic"}, "notes_on_the_results": {"notes": ["Within 1.5 eV of the Fermi level the density of states, per eV and atom and averaged over about 0.1 eV, is highest (1.01) at +1.35 eV. Within 1.5 eV of the Fermi level it is lowest (0.25) at −0.50 eV."]}, "run_times": {"this_property": ["Our DFT code, r²SCAN single point with density of states (5 atoms, 9×9×9 k-mesh, 16×16×16 k-mesh for the density of states, spin-polarised): 43 s on 16 vCPUs (AMD EPYC)."]}}